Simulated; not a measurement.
{"formula": "LiLa4NiO8", "space_group": "Cmmm", "property": "relaxed structure and formation energy", "method": {"name": "r²SCAN+U (U = 2.4 eV on Ni)", "program": "dft", "known_error": "On oxides and halides with a U in our tests, it missed measured formation enthalpies by 0.03 eV per atom and volumes by 1% on average. Its competing phases and elements may have used any of our builds. Put on one zero, their energies agreed within 0.13 meV per atom in nine of ten, but about one magnetic run in fifty ended in another state."}, "notes": ["A learned potential took the relaxation's first steps, and DFT finished it. No distortion of lower symmetry was looked for, except any that an order of spins or orbitals brings, so the crystal may be unstable against one.", "The hull is built from a list of measured and predicted phases of these elements, in the same method. Most of those were relaxed by a learned potential and then loosely by DFT, which in a few left the potential's cell as it was.", "The energies of the metals with a U, and of O₂, F₂ and Cl₂, each have a shift that is fitted to measured formation enthalpies.", "A label such as La1 counts that element's sites, in the structure's order.", "The formation energy is relative to bcc Li, double hcp La, Ni's fitted energy and O₂'s fitted energy.", "Our list of phases has no other structure of this formula, so none was compared.", "Its gap is called direct or indirect in the zone of the magnetic cell, which is twice as large as the crystal's primitive cell and folds its bands.", "In our tests on oxides, the gap in r²SCAN with a U missed measured ones by 0.5 eV on average, and was about as often too wide as too narrow.", "r²SCAN+U can choose the wrong magnetic order, or give one to a crystal that really has none."], "caution": "Some of these results are doubtful; see the notes after them.", "structure": {"cell": {"a": 5.312, "b": 12.866, "c": 5.315}, "sites": [["Li", "2a", 0, 0, 0], ["La", "4i", 0, 0.3628, 0], ["La", "4j", 0, 0.1364, 0.5], ["Ni", "2c", 0.5, 0, 0.5], ["O", "4i", 0, 0.1799, 0], ["O", "4j", 0, 0.3244, 0.5], ["O", "8o", 0.2543, 0, 0.2565]], "relaxed_in": "r²SCAN+U (U = 2.4 eV on Ni)", "before_relaxation": {"source": "a calculated one from the Materials Project", "space_group": "Cmmm", "cell": {"a": 5.349, "b": 12.868, "c": 5.354}, "sites": [["Li", "2a", 0, 0, 0], ["La", "4i", 0, 0.3624, 0], ["La", "4j", 0, 0.1367, 0.5], ["Ni", "2c", 0.5, 0, 0.5], ["O", "4i", 0, 0.1805, 0], ["O", "4j", 0, 0.3231, 0.5], ["O", "8o", 0.2544, 0, 0.2566]]}}, "values": {"formation_energy_eV_per_atom": -3.163, "energy_above_hull_meV_per_atom": 0, "band_gap_eV": 2.14, "gap_is_direct": true, "least_direct_gap_eV": 2.14, "density_g_per_cm3": 6.85, "volume_Å3_per_atom": 12.97, "magnetic_order": "antiferromagnetic", "kind_of_order_is_decided_in_this_method": true, "net_moment_μB_per_formula_unit": 0.0, "dimensions_of_bonding": 3, "is_polar": false, "nearest_neighbours_Å": {"Ni–O": 1.84, "Li–O": 1.92, "La–O": 2.35}, "neighbours": {"Li": "6 O (4 at 1.92 and 2 at 2.31 Å) [LiO₆ octahedron, uneven bonds]", "La1 and La2": "9 O at 2.35 to 2.72 Å", "Ni": "6 O (4 at 1.84 and 2 at 2.26 Å) [NiO₆ octahedron, uneven bonds]", "O1": "1 Li at 2.31 Å and 5 La (1 at 2.35, 2 at 2.71 and 2 at 2.72 Å)", "O2": "1 Ni at 2.26 Å and 5 La (1 at 2.42 and 4 at 2.70 Å)", "O3": "1 Ni at 1.84 Å, 1 Li at 1.92 Å and 4 La (2 at 2.56 and 2 at 2.58 Å)"}, "shortest_distances_of_other_pairs_Å": {"La–Ni": 3.18, "Li–La": 3.18, "La–La": 3.51, "Li–Ni": 3.76}, "lowest_mixture_of_other_formulas": [{"formula": "La2O3", "space_group": "P-3m1", "share_of_atoms": 0.595, "formation_energy_eV_per_atom": -3.771, "structure_is_from": "the Materials Project"}, {"formula": "La4Ni3O10", "space_group": "Cmce", "share_of_atoms": 0.202, "formation_energy_eV_per_atom": -2.717, "structure_is_from": "the Materials Project"}, {"formula": "Li2NiO3", "space_group": "C2/m", "share_of_atoms": 0.143, "formation_energy_eV_per_atom": -1.604, "structure_is_from": "the Materials Project"}, {"formula": "Li2NiO2", "space_group": "P-3m1", "share_of_atoms": 0.059, "formation_energy_eV_per_atom": -1.713, "structure_is_from": "the Materials Project"}], "energy_above_that_mixture_meV_per_atom": -37}, "notes_on_the_results": {"notes": ["The lowest orders that were compared lie within 1 meV per magnetic atom of each other, so in this method the crystal would order only below about 10 K, if at all, unless other pairs of spins couple more strongly.", "Through its 6 O, Li shares faces with 8 La, and corners with 2 La and 4 Ni. Through its 9 O, La1 shares faces with 2 Li, 5 La and 2 Ni, edges with 4 La, and corners with 1 Li and 8 La. Through its 9 O, La2 shares faces with 2 Li, 5 La and 2 Ni, edges with 4 La, and corners with 8 La and 1 Ni. Through its 6 O, Ni shares faces with 8 La, and corners with 4 Li and 2 La.", "The Li₂NiO₂ in the mixture lies 56 meV per atom below a measured form, which is in space group Immm (COD 1538527).", "The relaxed crystal is itself among the listed phases, one from the Materials Project, and the Materials Project or the COD lists a sample in its space group.", "Occupations of the d shells' natural orbitals, out of 1 for each spin, with U = 2.4 eV on Ni: Ni, majority 1.00, 0.99 × 3, 0.58 and minority 0.99 × 3, 0.41, 0.24.", "The electrons with a U may settle in several states, and this is the lowest that a search found in this cell."]}, "run_times": {"relaxation_and_ground_state": ["r²SCAN+U single point, 14 runs: from 7 s (14 atoms, 75 k-points, light settings) to 25 s (28 atoms, 18 k-points, spin-polarised, light settings) on 4 vCPUs (AMD EPYC), summing to 3.9 min.", "r²SCAN+U single point, 7 runs (spin-polarised): from 9 s (28 atoms, 48 k-points, light settings) to 46 s (28 atoms, 150 k-points) on 16 vCPUs (AMD EPYC), summing to 2.0 min.", "r²SCAN+U search for the lowest filling of the orbitals, 3 runs (spin-polarised, light settings): from 20 s to 31 s (both of those: 14 atoms, 3×3×3 k-mesh) on 4 vCPUs (AMD EPYC), summing to 73 s.", "r²SCAN+U relaxation (14 atoms, 75 k-points, spin-polarised, 6 steps): 11 s on 16 vCPUs (AMD EPYC).", "r²SCAN+U single point with band energies, 3 runs (28 atoms, 150 k-points, spin-polarised): from 33 s (bands at 17 k-points) to 52 s (bands at 81 k-points) on 16 vCPUs (AMD EPYC), summing to 2.0 min.", "Together these used 87 vCPU-minutes."]}}